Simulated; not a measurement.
{"formula": "Ag3In(PO4)2", "space_group": "C2/m", "property": "point defect", "of": {"defect": "In vacancy"}, "method": {"name": "r²SCAN supercell at one k-point, searched from several starting structures in PBEsol, corrected for its size, and set against HSE06's band edges", "program": "VASP 6.6.1, with our DFT code for the band edges and the permittivity, and pydefect 0.10.1 for the correction", "known_error": "This sort of defect wasn't checked systematically, but donors' levels deeper than 0.1 eV were 0.4 eV from measured ones on average, and anion vacancies' 0.6 eV; formation energies were 0.5 eV off for Schottky and Frenkel pairs, nearly all in halides, and a like calculation of neutral oxygen vacancies was 0.8 eV off."}, "notes": ["The remaining notes are on the crystal's structure and ground state.", "r²SCAN puts Cu's and Ag's filled d levels too high, so such a compound's gap is typically 0.8 to 1.5 eV too narrow, and can close."], "caution": "Some of these results are doubtful; see the notes after them.", "values": {"stable_charges": null, "transition_levels": null, "formation_energy_with_fermi_level_at_valence_band_top_eV": null, "formation_energy_with_fermi_level_in_mid_gap_eV": null}, "structure": {"cell": {"a": 8.731, "b": 5.52, "c": 7.36, "beta": 94.56}, "sites": [["Ag", "2a", 0, 0, 0], ["Ag", "4i", 0.338, 0, 0.83], ["In", "2c", 0, 0, 0.5], ["P", "4i", 0.3385, 0, 0.2926], ["O", "4i", 0.2383, 0, 0.4528], ["O", "4i", 0.2415, 0, 0.1089], ["O", "8j", 0.0545, 0.274, 0.7032]], "relaxed_in": "r²SCAN", "starting_structure": "a calculated one from the Materials Project"}, "ground_state": {"method": "r²SCAN", "program": "our DFT code", "energy_above_hull_meV_per_atom": 5, "magnetic_order": "none"}, "notes_on_the_results": {"notes": ["By its imaginary polar vibration the perfect crystal would distort at 0 K, and these numbers are for the undistorted form.", "Charges from +1 to −3 were calculated, in a supercell of 112 atoms whose images lie 11.0 Å apart. There, at one mean-value k-point, away from Γ, VASP relaxed eleven defect structures with PBEsol, and then, with r²SCAN, the best at each charge that the defect held. A relaxation stops, often at its first step in the second functional, once it is predicted to gain under 4 meV more in the first or 8 meV in the second, and that gain is counted. One that runs out of steps may have up to 50 meV left. The size correction (after Kumagai and Oba) uses a static permittivity taken as 8 to 28 by axis. In our DFT code's perturbation theory with r²SCAN a polar vibration is imaginary, at 23i cm⁻¹, so the crystal has no static permittivity of its own, and that vibration is taken as real and very soft.", "The band edges are HSE06's, by our DFT code, 3.0 eV apart. Aligned by the mean electrostatic potential, HSE06's valence-band top lies 0.89 eV below r²SCAN's, and its conduction-band bottom 0.36 eV above r²SCAN's, whose gap is 1.74 eV with the supercell's settings. Unless it is said below, a deep level stays put while those edges move, so its depth changes by that edge's shift.", "The defect's levels aren't settled, since at a charge of −1 and −3 the whole cell rearranged. Started from the same rearrangement, the perfect supercell falls by 1.54 eV in PBEsol, so at the search's rough settings the crystal itself isn't stable.", "These further numbers aren't settled. States at a charge of −1 and −3 aren't counted, since the whole cell rearranged. If they are counted, then by r²SCAN's own states, at −1 and −3, (−1/−3) lies 0.79 eV above the valence-band top. A rearranged cell's energy may include the 1.54 eV that the perfect supercell gains too. The formation energy in mid-gap is then 3.18 eV, under the conditions of growth that favour the defect most."]}, "run_times": {"this_property": ["Our DFT code, r²SCAN single point (14 atoms, 48 k-points): 7 s on 4 vCPUs (AMD EPYC).", "Our DFT code, HSE06 single point with band energies (14 atoms, 48 k-points, bands at 1 k-point): 54 s on 16 vCPUs (AMD EPYC).", "Our DFT code, r²SCAN single point with band energies (14 atoms, 147 k-points, bands at 4 k-points): 14 s on 4 vCPUs (AMD EPYC).", "Our DFT code, r²SCAN DFPT Γ-point phonons, permittivity and Born charges with their ground state (14 atoms, 84 k-points, further k-points of its own for the field's response): 1.8 min on 4 vCPUs (AMD EPYC).", "pydefect, finite-size charge corrections, 19 runs: 2 to 3 s each on 4 vCPUs (AMD EPYC), summing to 55 s.", "Its runs, timed or not, include those on the perfect crystal, and any on an element, but not those behind its hull of competing phases."]}}